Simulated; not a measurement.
{"formula": "K3Sb7O9S3", "space_group": "P6_3", "property": "Mössbauer parameters", "of": {"nucleus": "121Sb"}, "method": {"name": "r²SCAN", "program": "dft", "known_error": "In our tests its isomer shifts missed 16 measured ones by 0.5 mm/s on average, and its quadrupole couplings missed 83 measured ones of various elements, three of them Sb's, by 10% in the median."}, "notes": ["The parameters are for atoms at rest. Velocities are for the γ ray of 37.13 keV. The coupling is eQVzz, for the ground level's tabulated quadrupole moment Q of −543 mb (Stone, IAEA, INDC(NDS)-0833, 2021). A site's number counts its element's sites in the structure's order.", "The isomer shift is against InSb, from the density at the nucleus by a straight line that is fitted to the measured shifts of 16 sites. In our tests that line put InSb itself at +0.47 mm/s, and not at zero. How well it ranks similar crystals hasn't been tested.", "Spin–orbit coupling is left out, which can move the gradients at and beside Sb. In our tests it moved some heavy elements' by next to nothing, and Bi's in Bi₂Se₃ by over half.", "The remaining notes are on the crystal's structure and ground state.", "The gap in r²SCAN is typically 20 to 30% too narrow, by our tests."], "structure": {"cell": {"a": 14.455, "c": 5.636}, "sites": [["K", "6c", 0.1046, 0.2934, 0], ["Sb", "2b", "1/3", "2/3", 0.8864], ["Sb", "6c", 0.0184, 0.4012, 0.5047], ["Sb", "6c", 0.1625, 0.7182, 0.4957], ["O", "6c", 0.0604, 0.7048, 0.7516], ["O", "6c", 0.0622, 0.7113, 0.2496], ["O", "6c", 0.1249, 0.35, 0.512], ["S", "6c", 0.1659, 0.5343, 0.0634]], "relaxed_in": "r²SCAN", "starting_structure": "a calculated one from the Materials Project"}, "values": {"sites": {"Sb1": {"isomer_shift_mm_per_s": -2.73, "quadrupole_coupling_mm_per_s": 9.7, "Vzz_1e21_V_per_m2": -22.1, "asymmetry": 0, "Vzz_axis": "along c"}, "Sb2": {"isomer_shift_mm_per_s": -3.28, "quadrupole_coupling_mm_per_s": 13.86, "Vzz_1e21_V_per_m2": -31.6, "asymmetry": 0.05, "Vzz_axis": "at right angles to c"}, "Sb3": {"isomer_shift_mm_per_s": -2.97, "quadrupole_coupling_mm_per_s": 14.4, "Vzz_1e21_V_per_m2": -32.8, "asymmetry": 0.15, "Vzz_axis": "at 51° to its shortest bond (to O)"}}, "mean_isomer_shift_mm_per_s": -3.07}, "ground_state": {"method": "r²SCAN", "program": "dft", "energy_above_hull_meV_per_atom": 3, "magnetic_order": "none"}, "notes_on_the_results": {"notes": ["By Löwdin's projections, Sb1's valence shell holds 1.73 s and 2.63 p electrons, of which the p orbital along the axis of Vzz holds 1.07 electrons, and the two across it 0.78 each on average; Sb2's valence shell holds 1.68 s and 1.97 p electrons, of which the p orbital along the axis of Vzz holds 0.84 electrons, and the two across it 0.57 each on average; Sb3's valence shell holds 1.67 s and 1.95 p electrons, of which the p orbital along the axis of Vzz holds 0.84 electrons, and the two across it 0.55 each on average. These counts move charge from anions to cations, so they compare only between sites with like neighbours, and to about 0.03 electron. In our tests such counts followed large changes of a gradient, but not always those of about 10%. In a few test crystals an s electron was worth about −19 mm/s of shift, and a p electron +1."]}, "run_times": {"this_property": ["r²SCAN single point with electric field gradients (44 atoms, 63 k-points): 34 s on 16 vCPUs (AMD EPYC).", "r²SCAN single point (44 atoms, 63 k-points): 59 s on 16 vCPUs (AMD EPYC).", "Together these used 25 vCPU-minutes."]}}